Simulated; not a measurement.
{"formula": "NaCu2HfCl8", "space_group": "P-1", "property": "relaxed structure and formation energy", "method": {"name": "r²SCAN+rVV10", "program": "dft", "known_error": "On layered crystals in our tests, it missed measured formation enthalpies by 0.08 eV per atom and volumes by 1.9% on average. Its competing phases and elements may have used any of our builds. Put on one zero, their energies agreed within 0.13 meV per atom in nine of ten, but about one magnetic run in fifty ended in another state."}, "notes": ["A learned potential took the relaxation's first steps, and DFT finished it. No distortion of lower symmetry was looked for, except any that an order of spins or orbitals brings, so the crystal may be unstable against one.", "The values with spin–orbit coupling rest on a further run, with no atom moved and the spins started along c. All the others leave it out.", "The hull is built from a list of measured and predicted phases of these elements, in the same method. Most of those were relaxed by a learned potential and then loosely by DFT, which in a few left the potential's cell as it was.", "In our tests the cohesive energies of 22 transition metals missed by 0.4 eV per atom on average, and a compound carries its elements' errors in proportion.", "A label such as Cl1 counts that element's sites, in the structure's order.", "The formation energy is relative to bcc Na, fcc Cu, hcp Hf and Cl₂ molecules.", "Our list of phases has no other structure of this formula, so none was compared.", "r²SCAN binds monovalent Cu in halides too weakly against divalent Cu and the metal, by 0.3 to 0.5 eV for each Cu atom in our tests against measurement. So it makes the real CuCl, CuBr and CuI unstable, and halides with less Cu too stable.", "Its gap is called direct or indirect in the zone of the magnetic cell, which is twice as large as the crystal's primitive cell and folds its bands.", "Without a U, the gap in r²SCAN+rVV10 of a compound with moments on an open d shell can be several times too narrow.", "r²SCAN+rVV10 can choose the wrong magnetic order, or give one to a crystal that really has none."], "values": {"formation_energy_eV_per_atom": -1.555, "energy_above_hull_meV_per_atom": 33, "cohesive_energy_eV_per_atom": 3.77, "band_gap_eV": 0.44, "gap_is_direct": true, "least_direct_gap_eV": 0.44, "density_g_per_cm3": 3.51, "volume_Å3_per_atom": 24.14, "magnetic_order": "antiferromagnetic", "kind_of_order_is_decided_in_this_method": true, "net_moment_μB_per_formula_unit": 0.0, "formation_energy_with_spin_orbit_eV_per_atom": -1.554, "band_gap_with_spin_orbit_eV": 0.44, "dimensions_of_bonding": 2, "is_polar": false, "nearest_neighbours_Å": {"Cu–Cl": 2.19, "Hf–Cl": 2.43, "Na–Cl": 2.71}, "neighbours": {"Na": "6 Cl (2 at 2.71, 2 at 2.73 and 2 at 2.76 Å) [NaCl₆ octahedron, angles 79 to 101°]", "Cu": "4 Cl (3 at 2.19 to 2.31 and 1 at 2.59 Å) [CuCl₄, with angles of 92 to 151°]", "Hf": "6 Cl (2 at 2.43, 2 at 2.46 and 2 at 2.50 Å) [HfCl₆ octahedron]", "Cl1": "1 Cu at 2.24 Å and 1 Hf at 2.50 Å (Cu–Cl–Hf 92°)", "Cl2": "2 Cu at 2.19 and 2.31 Å (82° apart) and 1 Na at 2.76 Å", "Cl3": "1 Hf at 2.43 Å and 1 Na at 2.71 Å", "Cl4": "1 Hf at 2.46 Å, 1 Cu at 2.59 Å and 1 Na at 2.73 Å"}, "shortest_distances_of_other_pairs_Å": {"Cu–Cu": 2.95, "Cu–Hf": 3.42, "Na–Cu": 3.51, "Na–Hf": 3.81}, "lowest_mixture_of_other_formulas": [{"formula": "Na2HfCl6", "space_group": "P2_1/c", "share_of_atoms": 0.375, "formation_energy_eV_per_atom": -2.196, "structure_is_from": "OQMD"}, {"formula": "Cu3Cl4", "space_group": "I-42m", "share_of_atoms": 0.292, "formation_energy_eV_per_atom": -0.725, "structure_is_from": "OQMD"}, {"formula": "HfCl4", "space_group": "P2/c", "share_of_atoms": 0.208, "formation_energy_eV_per_atom": -2.168, "structure_is_from": "the Materials Project"}, {"formula": "CuCl2", "space_group": "C2/m", "share_of_atoms": 0.125, "formation_energy_eV_per_atom": -0.804, "structure_is_from": "the Materials Project"}], "energy_above_that_mixture_meV_per_atom": 33}, "structure": {"cell": {"a": 6.306, "b": 6.819, "c": 7.619, "alpha": 80.19, "beta": 90.29, "gamma": 64.3}, "sites": [["Na", "1a", 0, 0, 0], ["Cu", "2i", 0.0116, 0.4257, 0.1952], ["Hf", "1b", 0, 0, 0.5], ["Cl", "2i", 0.2155, 0.2352, 0.4588], ["Cl", "2i", 0.2348, 0.2617, 0.9758], ["Cl", "2i", 0.2601, 0.7605, 0.3126], ["Cl", "2i", 0.2714, 0.7601, 0.7632]], "relaxed_in": "r²SCAN+rVV10", "before_relaxation": {"source": "a calculated one from the Alexandria database", "space_group": "P-1", "cell": {"a": 6.939, "b": 7.386, "c": 7.946, "alpha": 75.73, "beta": 89.25, "gamma": 63.04}, "sites": [["Na", "1a", 0, 0, 0], ["Cu", "2i", 0.0006, 0.4048, 0.1873], ["Hf", "1b", 0, 0, 0.5], ["Cl", "2i", 0.1977, 0.2172, 0.4494], ["Cl", "2i", 0.2074, 0.2696, 0.9746], ["Cl", "2i", 0.2398, 0.7783, 0.3277], ["Cl", "2i", 0.2535, 0.7632, 0.7681]]}}, "notes_on_the_results": {"notes": ["Through its 6 Cl, Na shares edges with 2 Cu and 2 Hf, and corners with 2 Cu. Through its 4 Cl, Cu shares edges with 1 Na, 1 Cu and 1 Hf, and a corner with 1 Na. Through its 6 Cl, Hf shares edges with 2 Na and 2 Cu.", "The strongest bonds, judged by their lengths, form layers, and the shortest contact between those is Cl–Cl at 3.59 Å."]}, "run_times": {"relaxation_and_ground_state": ["The learned potential PET-MAD, first guess at the structure, which DFT may not use (12 atoms): 12 s on 4 vCPUs (AMD EPYC).", "r²SCAN+rVV10 single point, 29 runs (spin-polarised): from 9 s (24 atoms, 24 k-points, light settings) to 46 s (24 atoms, 32 k-points, light settings) on 16 vCPUs, summing to 10 min.", "r²SCAN+rVV10 single point (12 atoms, 48 k-points, light settings): 12 s on 4 vCPUs (Intel Xeon).", "r²SCAN+rVV10 relaxation, 3 runs (spin-polarised): from 32 s (12 atoms, 144 k-points, 2 steps) to 75 s (24 atoms, 72 k-points, 2 steps) on 16 vCPUs (Intel Xeon), summing to 2.8 min.", "r²SCAN+rVV10 single point with band energies, 3 runs (24 atoms, spin-polarised): from 32 s (24 k-points, bands at 12 k-points) to 2.5 min (72 k-points, bands at 143 k-points) on 16 vCPUs (Intel Xeon), summing to 3.9 min.", "r²SCAN+rVV10+SOC single point with band energies (24 atoms, 24 k-points, bands at 12 k-points): 80 s on 16 vCPUs (Intel Xeon).", "Together these used 4.9 vCPU-hours."]}}